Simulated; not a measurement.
{"conductor": "RuAl (CsCl type)", "boundary": "Σ5 (310)[001] symmetric tilt boundary", "disorientation_deg": 36.9, "guest": "Ag in place of Ru", "series": ["The resistance that guests add to the Σ5 (310)[001] symmetric tilt boundary of RuAl (CsCl type)", "The resistance that Ag adds to conductors' grain boundaries"], "method": "Landauer transmission at zero bias between two semi-infinite perfect crystals, from plane-wave PAW DFT in our DFT code, in r²SCAN, PBEsol and LAK (the meta-GGA of Lebeda, Aschebrock and Kümmel), all on one structure. The junction's potential comes from a slab of 102 atoms, with about 15 Å or more of each crystal, k-points that span 38 Å or more, a Gaussian smearing of 0.1 eV and no search for lower electronic states. Each crystal's potential comes from a bulk run of its own. The plane waves fade out smoothly around 450 eV in r²SCAN, 360 eV in PBEsol and 570 eV in LAK. The conductance per area, G, is averaged over the electrons' energies at 300 K, with the atoms at rest, and is summed over 617 inequivalent k-points in r²SCAN, which the program refined. With G₁ and G₂ the perfect crystals' ballistic conductances, the specific resistance is 1/G − (1/G₁ + 1/G₂)/2, a formula that takes the arriving electrons' directions to be randomised. 1 fΩ m² is 10⁻¹⁵ Ω m². Those sizes and methods are of the cell with 3.55 guests per nm². The clean boundary has the same cutoffs, in its own repeat.", "structure_found_by": "The clean boundary is flat, ordered and at 0 K. 759 trials on interatomic potentials, ranked by the learned potential PET-MAD, proposed its forms, at the crystal's own composition. r²SCAN relaxed the best in a periodic bicrystal, whose boundaries are about 13 Å apart, and this is the lowest that ended soundly, or the simplest that ties with it. It was then set between two perfect crystals at r²SCAN's lattice, which were held at the offset of that bicrystal's grains, and r²SCAN relaxed the 18 Å between them again, in a slab with about 7 Å or more of each. At 1.18 guests per nm², a learned potential proposed the guest's sites, r²SCAN relaxed 7 of them, and the lowest sound one was taken. Each denser cell starts from that site in a smaller repeat, with no new search, so it needn't be the lowest form at its coverage, and whether it would form wasn't calculated. Every cell was relaxed as a bicrystal with guests at one of its two boundaries, whose grains could part and slide, and then between perfect crystals as the clean one was. The guests are an ordered array, and not a random one. The dilute guest had no moment over 0.1 μB, so no cell has spin.", "tests": "On 15 ordered grain boundaries in 11 conductors, 25 Å of each crystal in the slab changed the resistance by at most 0.5%. Relaxing a region about 10 Å thicker around each of those boundaries changed its resistance by at most 2%. As a second code, SIESTA with TBtrans repeated 200 of our smaller ordered boundaries in PBEsol, on the same structures and by the same formula. Of those, 95 had a guest, and 183 were drawn at random. It gave no result on 2 more. Our DFT code's whole resistance differed from SIESTA's by a median 1.3%, and by at most 20%. In seven null tests, in which the guest was the host's own atom in a shaken supercell, the resistance came within 1.5% of the clean boundary's, and our margin for a real change is twice that. Without the refined run, what the guests add in the main method moved by a median 0.2% of the clean boundary's resistance, and by at most 3%, in 51 cells of 19 cases. A null test at copper's coherent twin was then 3.6% off, so without that run the margin is 7% at a boundary that reflects under a tenth.", "lab_check": "We found no usable measurement of what a known amount of an impurity adds to a boundary's resistance. On elemental metals' clean boundaries this method missed its lab check, as in earlier studies, since real polycrystals resisted up to several times as much.", "the_dilute_site": {"about": "In r²SCAN, PBEsol and RPBE, on r²SCAN's structures, scaled to each method's lattice, at a fixed length and at 0 K. A negative energy favours the boundary over the guest's lowest such site in the bulk. In 20 tests, twice the area moved such an energy by about 0.04 eV on average (3 to 6% of the mean size), and by 0.2 eV at most. The lab check above isn't of these energies.", "sort": "in place of Ru", "distance_from_the_boundary's_plane_A": 0.41, "segregation_energy_eV": {"r²SCAN": -0.02, "PBEsol": -0.02, "RPBE": -0.12}}, "by_coverage": [{"guests_per_nm2": 1.18, "guests'_spacing_along_their_rows_and_between_those_A": [8.9, 9.5], "doubts": ["Some of these results are doubtful; see the notes after them."], "results": {"r²SCAN": {"specific_resistance_fOhm_m2": 2.13, "conductance_per_fOhm_m2": 0.345, "perfect_crystal's_ballistic_conductance_per_fOhm_m2": 1.31, "percent_of_channels_reflected": 73.6, "program's_estimate_of_the_k_sum's_error_in_the_conductance_percent": 0.6}, "PBEsol": {"specific_resistance_fOhm_m2": 2.0, "conductance_per_fOhm_m2": 0.3614, "perfect_crystal's_ballistic_conductance_per_fOhm_m2": 1.31, "percent_of_channels_reflected": 72.5, "program's_estimate_of_the_k_sum's_error_in_the_conductance_percent": 0.7}, "LAK": {"specific_resistance_fOhm_m2": 2.3, "conductance_per_fOhm_m2": 0.3262, "perfect_crystal's_ballistic_conductance_per_fOhm_m2": 1.3, "percent_of_channels_reflected": 74.9, "program's_estimate_of_the_k_sum's_error_in_the_conductance_percent": 0.7}}, "clean_boundary's_specific_resistance_fOhm_m2": {"r²SCAN": 2.39, "PBEsol": 2.24, "LAK": 2.57}, "added_resistance_fOhm_m2": {"r²SCAN": -0.26, "PBEsol": -0.24, "LAK": -0.27}, "added_as_percent_of_the_clean": {"r²SCAN": -11, "PBEsol": -11, "LAK": -11}, "agreement": "All 3 methods with a value have it lower the resistance, by 11%.", "in_r²SCAN": {"guest's_neighbours_within_1.25_times_its_shortest_bonds_A": {"Al": [2.4, 2.43, 2.7], "Ru": [2.68, 2.68]}, "widening_over_the_clean_boundary_A": 0.04, "grains'_slide_from_the_start_A": 0.1, "largest_change_in_a_distance_under_3.5_A_from_the_start_A": 0.04, "guest's_Bader_charge_e": -0.56}, "notes_on_the_results": {"doubts": ["In r²SCAN and PBEsol and LAK this cell or the clean one lacks the second, refined self-consistent run, so their difference is less sure.", "In the transmission's longer slab r²SCAN leaves a force of 0.11 eV/Å on a relaxed atom."]}}, {"guests_per_nm2": 3.55, "guests'_spacing_along_their_rows_and_between_those_A": [3.0, 9.4], "doubts": ["Some of these results are doubtful; see the notes after them."], "results": {"r²SCAN": {"specific_resistance_fOhm_m2": 2.19, "conductance_per_fOhm_m2": 0.3384, "perfect_crystal's_ballistic_conductance_per_fOhm_m2": 1.31, "percent_of_channels_reflected": 74.1, "program's_estimate_of_the_k_sum's_error_in_the_conductance_percent": 0.8}, "PBEsol": {"specific_resistance_fOhm_m2": 2.06, "conductance_per_fOhm_m2": 0.355, "perfect_crystal's_ballistic_conductance_per_fOhm_m2": 1.31, "percent_of_channels_reflected": 73.0, "program's_estimate_of_the_k_sum's_error_in_the_conductance_percent": 0.8}, "LAK": {"specific_resistance_fOhm_m2": 2.39, "conductance_per_fOhm_m2": 0.3164, "perfect_crystal's_ballistic_conductance_per_fOhm_m2": 1.3, "percent_of_channels_reflected": 75.7, "program's_estimate_of_the_k_sum's_error_in_the_conductance_percent": 0.8}}, "clean_boundary's_specific_resistance_fOhm_m2": {"r²SCAN": 2.39, "PBEsol": 2.24, "LAK": 2.57}, "added_resistance_fOhm_m2": {"r²SCAN": -0.2, "PBEsol": -0.19, "LAK": -0.18}, "added_as_percent_of_the_clean": {"r²SCAN": -8, "PBEsol": -8, "LAK": -7}, "agreement": "All 3 methods with a value have it lower the resistance, by 7% to 8%.", "in_r²SCAN": {"guest's_neighbours_within_1.25_times_its_shortest_bonds_A": {"Al": [2.44, 2.48, 2.69], "Ru": [2.72, 2.72], "Ag": [2.98, 2.98]}, "widening_over_the_clean_boundary_A": 0.09, "grains'_slide_from_the_start_A": 0.13, "largest_change_in_a_distance_under_3.5_A_from_the_start_A": 0.26, "guest's_Bader_charge_e": -0.52}, "notes_on_the_results": {"doubts": ["In r²SCAN and PBEsol and LAK this cell or the clean one lacks the second, refined self-consistent run, so their difference is less sure.", "In the transmission's longer slab r²SCAN leaves a force of 0.11 eV/Å on a relaxed atom."]}}], "the_boundary": {"about": "In r²SCAN, for the clean boundary in the periodic bicrystal. A bond joins unlike atoms within 3.23 Å. An atom is disturbed if its neighbours lie, as a root mean square, over a tenth of the shortest bond from their places in either grain.", "lattice_constants_A": [2.983, 2.983, 2.983], "energy_J_m2": 1.424, "excess_volume_A3_per_A2": 0.25, "repeat's_area_A2": 28.1, "the_boundary's_plane_is": "no mirror or glide plane", "disturbed_atoms_per_nm2": 42.6, "net_bonds_missing_per_nm2": 21.3, "shortest_distances_A": {"bicrystal": {"Al–Al": 2.65, "Al–Ru": 2.41, "Ru–Ru": 2.57}, "bulk": {"Al–Al": 2.98, "Al–Ru": 2.58, "Ru–Ru": 2.98}}}, "structure_at_3.55_guests_per_nm2": {"guest's_place_among_the_atoms_between_counted_from_0": 19, "repeat_in_the_plane_A": [[2.983, 0.0, 0.0], [0.0, 9.4332, 0.0]], "lower_crystal": {"fills_the_heights_below_A": 3.123, "vectors_A": [[2.983, 0.0, 0.0], [0.0, 9.4332, 0.0], [0.0, -2.83, 0.9433]], "atoms_A": [["Ru", -1.49, 6.694, 4.538], ["Al", 0.002, 5.751, 6.425]]}, "atoms_between_A": [["Al", 0.002, 4.801, 3.599], ["Ru", 1.493, 0.09, 3.594], ["Al", 0.002, 1.975, 4.544], ["Ru", 1.493, 6.701, 4.515], ["Al", 0.002, 8.583, 5.495], ["Ru", 1.493, 3.86, 5.494], ["Al", 0.002, 5.784, 6.377], ["Ru", 1.493, 1.038, 6.439], ["Al", 0.002, 2.892, 7.399], ["Ru", 1.493, 7.634, 7.381], ["Ru", 1.493, 4.837, 8.237], ["Al", 0.002, 0.104, 8.315], ["Al", 0.002, 6.616, 9.3], ["Ru", 1.493, 1.991, 9.364], ["Al", 0.002, 3.975, 9.992], ["Ru", 1.493, 8.464, 10.17], ["Al", 0.002, 0.764, 11.03], ["Ru", 1.494, 5.636, 11.353], ["Al", 0.002, 7.674, 11.997], ["Ag", 0.004, 2.887, 12.225], ["Ru", 1.494, 0.273, 13.102], ["Al", 0.002, 5.288, 13.435], ["Ru", 1.494, 3.478, 14.42], ["Al", 0.002, 8.27, 14.555], ["Al", 0.002, 1.519, 15.067], ["Ru", 1.494, 6.345, 15.2], ["Al", 0.002, 4.495, 16.247], ["Ru", 1.494, 9.227, 16.263], ["Ru", 1.494, 2.563, 17.081], ["Al", 0.002, 7.296, 17.148], ["Ru", 1.494, 5.432, 18.101], ["Al", 0.002, 0.734, 18.13], ["Al", 0.003, 3.524, 18.99], ["Ru", 1.494, 8.254, 19.031], ["Al", 0.003, 6.368, 19.985], ["Ru", 1.494, 1.666, 19.983], ["Al", 0.003, 9.203, 20.917], ["Ru", 1.494, 4.474, 20.912]], "upper_crystal": {"fills_the_heights_above_A": 21.39, "vectors_A": [[-2.983, 0.0, 0.0], [0.0, -9.4332, 0.0], [0.0, 2.83, 0.9433]], "atoms_A": [["Ru", 1.494, 2.598, 17.145], ["Al", 0.003, 3.542, 19.032]]}}, "notes_on_the_results": {"doubts": ["In r²SCAN the guest hardly binds to this boundary, if at all, so it wouldn't gather there. Its site lies 0.4 Å from the plane."]}, "run_times": ["r²SCAN relaxation between two leads, in our DFT code (66 atoms): 15 s on one H200.", "r²SCAN relaxation of a bicrystal and its third vector, in our DFT code (156 atoms): 299 s on 32 vCPUs (AMD EPYC 9755).", "r²SCAN relaxation of a bicrystal and its third vector, in our DFT code (156 atoms): 15 s on one H200.", "r²SCAN relaxation between two leads, in our DFT code, 2 runs (66 to 198 atoms): 159 to 389 s each on 32 vCPUs (AMD EPYC, Intel Xeon).", "r²SCAN transmission in our DFT code, 2 runs (102 to 306 atoms): 42 to 307 s each on one H100.", "PBEsol transmission in our DFT code (306 atoms): 235 s on one H100.", "LAK transmission in our DFT code (306 atoms): 311 s on one H100.", "PBEsol transmission in our DFT code, 2 runs (102 atoms): 577 to 696 s each on 32 vCPUs (AMD EPYC, Intel Xeon).", "LAK transmission in our DFT code, 2 runs (102 atoms): 1,128 to 1,253 s each on 32 vCPUs (AMD EPYC 9755, Intel Xeon).", "r²SCAN relaxation of a bicrystal and its third vector, in our DFT code, 2 runs (52 atoms): 48 to 105 s each on 16 vCPUs (AMD EPYC, AMD EPYC 9755).", "r²SCAN transmission in our DFT code (102 atoms): 901 s on 32 vCPUs (AMD EPYC 9755)."]}